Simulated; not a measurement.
{"formula": "BaRhSn2", "space_group": "Cmcm", "property": "orbital make-up of the electronic states", "method": {"name": "r²SCAN, with Löwdin's projections of the states", "program": "our DFT code", "known_error": "In our tests on 61 crystals, our DFT code and VASP agreed within 0.05 eV on a centre and 1 point on a share nine times in ten, but another choice of orbitals often changes a share by 10 to 60% of itself, and typically moves a centre by 0.1 eV, or by 0.3 for an early metal's d and 0.7 for a metal's p."}, "notes": ["Our DFT code projects the states on free atoms' orbitals, made orthogonal by Löwdin's method, and our own script averages over energy, so counts and shares are approximate.", "A shell's centre is the mean energy of the middle 80% of its filled states, over all its element's atoms, and its marks are the means around their 10% and 90% points. Its count includes its share of the bonds, so a formally empty shell has one too.", "Energies are from the Fermi level, and states are counted down to −12 eV, or −17 for Ba 5p, Sn 5s and Sn 5p. A shell may have gaps between its marks, so its centre is a mean and needn't be a level. Weight in a distant band can pull a mark far out, and the centre too.", "Densities of states are of both spins, and are converged to about 5%, except beside narrow peaks and in dips. Those at the Fermi level are averaged over about 0.1 eV, so beside a steep edge they take in its tail.", "The rest of the states lies in shells that aren't named, such as most elements' outer s, or in no orbital, as between the atoms. Most metals' empty p shells aren't projected on, so their neighbours' counts and shares take in part of that weight.", "The empty d shell of Ba is projected on for the shares, and not for the counts.", "The d shell of Ba is wide enough to take in part of the neighbours' states, so its weight at the Fermi level can be too high.", "These states are calculated without spin–orbit coupling, which would split Ba 5p and Sn 5p."], "values": {"filled_shells": {"Ba 5p": {"electrons_per_atom": 6.0, "centre_eV": -13.89, "lower_mark_eV": -14.2, "upper_mark_eV": -13.5}, "Rh 4d": {"electrons_per_atom": 8.6, "centre_eV": -2.2, "lower_mark_eV": -3.9, "upper_mark_eV": -0.9}, "Sn 5s": {"electrons_per_atom": 1.5, "centre_eV": -7.31, "lower_mark_eV": -9.4, "upper_mark_eV": -2.8}, "Sn 5p": {"electrons_per_atom": 2.9, "centre_eV": -2.66, "lower_mark_eV": -6.6, "upper_mark_eV": -0.5}}, "states_at_the_fermi_level_per_eV_per_atom": 0.43, "mean_states_per_eV_per_atom_in_ranges_from_the_fermi_level": {"−1.5 to 0 eV": 0.72, "−0.3 to 0 eV": 0.46, "0 to 0.3 eV": 0.44, "0 to 1.5 eV": 0.38}, "shares_at_the_fermi_level_percent": {"Sn 5p": 41, "Rh 4d": 28, "Ba 5d": 21, "Sn 5s": 5, "the rest": 6}, "states_at_the_fermi_level_per_eV_per_atom_of_its_element": {"Ba 5d": 0.35, "Rh 4d": 0.47, "Sn 5s": 0.04, "Sn 5p": 0.35}}, "structure": {"cell": {"a": 4.402, "b": 12.691, "c": 7.693}, "sites": [["Ba", "4c", 0, 0.0513, 0.25], ["Rh", "4c", 0, 0.7818, 0.25], ["Sn", "8f", 0, 0.3313, 0.0528]], "relaxed_in": "r²SCAN", "starting_structure": "a calculated one from the Alexandria database"}, "ground_state": {"method": "r²SCAN", "program": "our DFT code", "energy_above_hull_meV_per_atom": 0, "magnetic_order": "none"}, "notes_on_the_results": {"notes": ["Within 1.5 eV of the Fermi level the density of states, per eV and atom and averaged over about 0.1 eV, is highest (1.04) at the lower end of that range. Within 1.5 eV of the Fermi level it is lowest (0.30) at +1.40 eV."]}, "run_times": {"this_property": ["Our DFT code, r²SCAN single point with density of states, 2 runs (8 atoms, 405 k-points, 2,304-point k-mesh for the density of states): 33 to 35 s each on 16 vCPUs (AMD EPYC).", "Of these, the runs added for the analysis of the shells (methods run: r²SCAN) used 9.3 vCPU-minutes.", "Of these, the runs added for the analysis of the Fermi level (methods run: r²SCAN) used 8.8 vCPU-minutes.", "A calculation may also rest on runs that weren't added for it."]}}